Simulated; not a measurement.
{"formula": "ScPd", "space_group": "Cmcm", "property": "plasma frequency and Fermi velocity", "method": {"name": "r²SCAN", "program": "The DFT code and BoltzTraP2 26.3.1", "known_error": "In our tests on 28 metals, its plasma frequencies missed the measured ones by 13% in the median and were mostly too high, most of all in the magnets Fe and FeSn, at 1.7 and 2.6 times the measured."}, "notes": ["BoltzTraP2 interpolated the bands from 478 irreducible k-points. The sums over the Fermi surface are at 300 K, without spin–orbit coupling. The plasma frequency is Drude's, unscreened. All electrons are taken to have one mean free path λ, which isn't calculated. Correlations that make electrons heavier are left out."], "values": {"plasma_frequency_eV": 4.8, "rms_fermi_velocity_1e5_m_per_s": 4.95, "resistivity_times_mean_free_path_1e-16_ohm_m2": 11.1, "lowest_plasma_frequency_eV": 3.42, "highest_plasma_frequency_eV": 5.68, "resistivity_times_mean_free_path_along_best_axis_1e-16_ohm_m2": 8.23, "resistivity_times_mean_free_path_along_worst_axis_1e-16_ohm_m2": 22.7}, "structure": {"cell": {"a": 3.36, "b": 9.853, "c": 4.489}, "sites": [["Sc", "4c", 0, 0.1374, 0.25], ["Pd", "4c", 0, 0.4107, 0.25]], "relaxed_in": "r²SCAN", "starting_structure": "a guess, made by putting other elements into another crystal's structure, and relaxing or resizing it with learned potentials"}, "ground_state": {"method": "r²SCAN", "program": "dft", "energy_above_hull_meV_per_atom": 35, "magnetic_order": "none"}, "notes_on_the_results": {"notes": ["The plasma frequency is 5.68 eV along c, 5.01 along a and 3.42 along b, with a root mean square of 4.80. On their own k-mesh, these sums have 0.67 states per eV and atom at the Fermi level.", "The resistivity times λ is 8.23 × 10⁻¹⁶ Ω m² along c, 9.56 along a and 22.7 along b, with a harmonic mean of 11.1.", "The remaining notes are on the crystal's structure and ground state.", "The crystal lies 35 meV per atom above another structure of this formula, a measured one (COD 1523179) in space group Pm-3m."]}, "run_times": {"this_property": ["r²SCAN single point with band energies, 3 runs (4 atoms, 576 k-points): from 11 s (bands at 192 k-points) to 17 s (bands at 320 k-points) on 4 vCPUs (Intel Xeon), summing to 39 s.", "BoltzTraP2, band interpolation and Boltzmann transport, 2 runs (4 atoms, 3 bands): 4 s (192 irreducible k-points) and 4 s (478 irreducible k-points) on 4 vCPUs (AMD EPYC).", "Together these used 3.1 vCPU-minutes."]}}